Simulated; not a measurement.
{"formula": "BaGa4Se7", "space_group": "Pc", "property": "the gap in a hybrid made for molecules, with unscreened exchange at long range", "method": {"name": "a long-range corrected hybrid, starting from the crystal as relaxed in r²SCAN+rVV10", "program": "dft", "settings": {"hybrid": "LC-wPBE"}, "run_in": "LC-ωPBE", "as_run": ["The DFT code calculated the crystal as relaxed in r²SCAN+rVV10, with no atom moved, in LC-ωPBE, which has no exact exchange at short range and 100% at long range, on PBE."], "in_general": "CAM-B3LYP (Yanai et al., 2004) and LC-ωPBE (Vydrov and Scuseria, 2006) lack a crystal's screening. Spin–orbit coupling and zero-point motion are left out. Allowing for those, in our tests CAM-B3LYP's gaps were 1 to 3 eV too wide in semiconductors and main-group oxides, and LC-ωPBE's 4 to 5, reaching 5 and 7 with partly filled d shells. CAM-B3LYP was within about 1 eV in alkali halides and alkaline-earth fluorides. The DFT code gives the levels and the moments. Our own scripts find the band edges, taking levels between the k-mesh's points from a like hybrid of shorter range."}, "notes": ["The DFT code calculated the crystal as relaxed in r²SCAN+rVV10, with no atom moved, in LC-ωPBE, which has no exact exchange at short range and 100% at long range, on PBE."], "structure": {"cell": {"a": 7.648, "b": 6.523, "c": 14.711, "beta": 121.09}, "sites": [["Ba", "2a", 0, 0.1457, 0], ["Ga", "2a", 0.0737, 0.3431, 0.3194], ["Ga", "2a", 0.3287, 0.1359, 0.8219], ["Ga", "2a", 0.558, 0.3351, 0.3059], ["Ga", "2a", 0.5669, 0.4896, 0.0471], ["Se", "2a", 0.2387, 0.3928, 0.5048], ["Se", "2a", 0.2366, 0.481, 0.7373], ["Se", "2a", 0.4673, 0.0097, 0.2231], ["Se", "2a", 0.5622, 0.1339, 0.0082], ["Se", "2a", 0.7492, 0.4696, 0.7429], ["Se", "2a", 0.7826, 0.3514, 0.4929], ["Se", "2a", 0.9968, 0.0041, 0.7672]], "relaxed_in": "r²SCAN+rVV10", "starting_structure": "a measured one from the Crystallography Open Database"}, "values": {"band_gap_by_LC-ωPBE_in_eV": 7.18}, "notes_on_the_results": {"notes": ["Band gap (LC-ωPBE): 7.18 eV, direct, at Γ. r²SCAN+rVV10's own gap is 2.12 eV, and direct."]}, "run_times": {"this_calculation": ["LC-ωPBE single point (24 atoms, 18 k-points): 3.7 min on 32 vCPUs (AMD EPYC).", "The DFT code, double-range-separated hybrid single point with band energies (24 atoms, 18 k-points, bands at 7 k-points): 9.2 min on 32 vCPUs (Intel Xeon).", "Together these used 6.9 vCPU-hours."]}}